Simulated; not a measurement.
{"formula": "Ca2V2O7", "space_group": "C2/m", "property": "dielectric response", "method": {"name": "r²SCAN perturbation theory, at 0 K", "program": "dft", "known_error": "In our tests against measurements, in r²SCAN, electronic permittivities under 5, in transition metals' compounds, were typically 10% off (4 crystals), and static ones under 20 were 4% off (85, mostly measured at room temperature)."}, "notes": ["The indices and the reflectance, at normal incidence, hold well below the gap and above the vibrations, and the polarisability is by Clausius and Mossotti's relation. A single permittivity is a mean over directions, and the single index and the reflectance follow from the mean electronic permittivity. The principal indices are listed lowest first, and the birefringence is their spread.", "Tensors have x along a and y in the plane of a and b, and a Born tensor is that of the atom at its site's listed position, with a row for each direction of the field. An element's sites are numbered in the structure's order.", "The listed frequencies are harmonic, at Γ and transverse, with each degenerate set given once. Stability away from Γ wasn't calculated.", "The remaining notes are on the crystal's structure and ground state.", "In our tests on thirteen oxides of pentavalent V, the gap in r²SCAN was from 13% narrower than the measured one to 30% wider, and more often wider."], "structure": {"cell": {"a": 7.221, "b": 9.262, "c": 4.951, "beta": 102.31}, "sites": [["Ca", "4g", 0, 0.3054, 0], ["V", "4i", 0.225, 0, 0.4105], ["O", "2c", 0, 0, 0.5], ["O", "4i", 0.3864, 0, 0.7123], ["O", "8j", 0.2408, 0.1503, 0.2227]], "relaxed_in": "r²SCAN", "starting_structure": "a calculated one from the Alexandria database"}, "values": {"static_permittivity": 8.94, "electronic_permittivity": 3.49, "ionic_permittivity": 5.45, "refractive_index": 1.87, "principal_refractive_indices": [1.831, 1.851, 1.919], "birefringence": 0.088, "reflectance_below_the_gap": 0.092, "electronic_polarisability_Å3_per_formula_unit": 17.5, "static_permittivity_tensor": [[9.68, 0, -0.74], [0, 8.06, 0], [-0.74, 0, 9.08]], "electronic_permittivity_tensor": [[3.68, 0, 0], [0, 3.35, 0], [0, 0, 3.43]], "born_charges_e": [{"site": "Ca", "mean": 2.75, "tensor": [[2.59, 0, 0.14], [0, 2.79, 0], [0.11, 0, 2.88]]}, {"site": "V", "mean": 4.11, "tensor": [[4.93, 0, -0.26], [0, 3.67, 0], [-0.1, 0, 3.75]]}, {"site": "O1", "mean": -2.35, "tensor": [[-5.63, 0, 1.35], [0, -0.57, 0], [1.23, 0, -0.85]]}, {"site": "O2", "mean": -1.92, "tensor": [[-1.87, 0, -1.28], [0, -1.05, 0], [-1.03, 0, -2.85]]}, {"site": "O3", "mean": -1.88, "tensor": [[-1.42, -0.36, 0.37], [-0.18, -2.56, 1.25], [0.21, 1.32, -1.67]]}], "infrared_active_frequencies_cm-1": [119, 121, 169, 199, 236, 280, 314, 333, 362, 387, 440, 745, 814, 831, 935], "permittivity_that_each_adds": [0.46, 0.25, 0.03, 1.04, 0.85, 0.66, 0.42, 0.02, 0.03, 0.29, 0.01, 0.59, 0.38, 0.38, 0.04], "other_optical_frequencies_cm-1": [123, 134, 153, 205, 251, 278, 283, 313, 322, 367, 386, 486, 852, 876, 907], "highest_polar_longitudinal_frequency_cm-1": 993}, "ground_state": {"method": "r²SCAN", "program": "dft", "energy_above_hull_meV_per_atom": 0, "magnetic_order": "none"}, "notes_on_the_results": {"notes": ["Of the 5.45 that the ions add to the mean permittivity, 1.04 comes from the vibration at 199 cm⁻¹ (kinetic energy 68% Ca, 19% V and 13% O), 0.85 from that at 236 cm⁻¹ (58% Ca, 27% O and 16% V) and 0.66 from that at 280 cm⁻¹ (52% Ca, 33% O and 14% V). The lowest vibration that adds 0.1 or more is at 119 cm⁻¹ (80% O and 17% Ca), and adds 0.46. The polar vibrations' mean frequency, weighted by what each adds and taken over inverse squares, is 223 cm⁻¹.", "The lowest optical vibration's kinetic energy is 80% O and 17% Ca, and the highest one's 99% O.", "The structure's symmetry forbids piezoelectricity."]}, "run_times": {"this_property": ["r²SCAN DFPT Γ-point phonons, permittivity and Born charges with their ground state (11 atoms, 60 k-points, further k-points of its own for the field's response): 19 s on 16 vCPUs (AMD EPYC)."]}}